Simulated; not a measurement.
{"step": "NH3* → NH2* + H*", "covered_by": "N*, 12 in the cell, or 7.9 a nm²", "face": "TaSi₂(10-12)", "about": "Part of a network of reactions for the thermal atomic layer deposition of TaSi2 on itself. The slab was cut from the crystal at rev-vdW-DF2's lattice (a = 4.800, c = 6.586 Å), and is 7.6 Å thick, with its lowest 52% of atoms held and Si outermost. In rev-vdW-DF2 it had the lowest surface energy of 24 endings of 6 low-index faces that aren't polar, each in its smallest cell, at chemical potentials midway between those of the film's equilibria with its two neighbouring solids. In rev-vdW-DF2's tests of this slab with Cl, CO and an adatom, a finer k-mesh than the energies' moved an energy of adsorption by up to 0.009 eV (0.6%), a wider cell (where the site was the same) by 0.01 eV (0.7%), and more held layers by 0.06 eV (3.8%), where the percentages are of those energies' mean size.", "method": "Plane-wave PAW DFT in our DFT code. rev-vdW-DF2 made the structures and vibrations, from starts that learned potentials proposed, and r²SCAN+rVV10, optB88-vdW and RPBE are single points on those structures. optB88-vdW is close kin to rev-vdW-DF2, so their agreement shows little. RPBE has no dispersion, so it binds large fragments too weakly, to the slab and to each other. A star marks what is adsorbed. Energies are electronic, with no zero-point energy unless they say so. PET-MAD ran with D3 dispersion. The slab is Ta27Si60, with its lowest 45 atoms held, in a cell of 1.53 nm² by 22.5 Å, with a dipole correction. Its k-mesh is 2×2 shifted for structures and 3×3 shifted for energies, which are extrapolated from a Gaussian smearing of 0.2 eV. Each energy had a search for lower electronic states. rev-vdW-DF2's also tested for a magnet, and the other methods have spin only where it found one. In a bond or a structure the slab's atoms are marked (s) and the layer's (l), and z is from the slab's highest atom under the layer alone. Atoms count as bonded within 1.22 times the sum of their covalent radii plus 0.1 Å, and hollows of different stacking aren't told apart. Wavenumbers are with the slab held still, so by the reduced mass the stretch of a bond to one of its atoms is too low, by up to about half where that atom is much the lighter. The layer is held still too, so the stretch of a heavy atom's bond to one of its light atoms can be several times too low. The layer's copies are spectators, and whatever the equation names is added to them. Every structure has that same count, which stay whole on the slab but are arranged anew, and its energy is taken against the layer alone, as its own search arranged it, which needn't be the lowest way. What is added can squeeze the spectators into the rest of a small cell, which can cost more than on a wide face at this coverage. Only a metal atom that is added, bare or in a complex, may bond to spectators, and not if one of its ligands is their like. Any other bond to one counts as another species, and so as another step. Whether such a layer would form, or last at a process's temperature, isn't tested here. Each reactant and product is at its lowest found, in a cell of its own with the whole layer.", "the_layer_alone_in_rev-vdW-DF2": {"copies_by_their_bonds": {"N to 1 Si and 2 Ta": 6, "N to 2 Si and 1 Ta": 5, "N to 2 Si": 1}, "copies_under_a_slab_atom": 1, "it_rebuilds_the_face": "It moves atoms of the slab by up to about 1.3 Å."}, "search": "The learned potential PET-MAD began 18 scans and 40 guesses with the bonds half made, tried tops in 64 further arrangements of the spectators, and refined the lowest. DFT tried 3 of its lowest paths, and a lower one may exist. Moves between sites, of the spectators too, are taken to be faster than the step.", "known_errors": ["Against 15 barriers of small molecules on Ru, Rh, Ir and NiAl, derived from measurements (three are those of functionals that match molecular beams, one of them RPBE), the mean absolute error was 0.41 eV (46% of the mean size) in rev-vdW-DF2, 0.50 (55%) in r²SCAN+rVV10, 0.35 (39%) in optB88-vdW and 0.16 (18%) in RPBE. On average rev-vdW-DF2 put the 7 from the gas 0.56 eV (77%) too low, the 5 splittings on the surface 0.29 eV (31%) too low and the 3 recombinations 0.28 eV (22%) too high. In rev-vdW-DF2, 29 differences between them of over 0.2 eV (0.87 on average) were 58% off, and 86% had the right sign. So rev-vdW-DF2 missed our pass mark (0.2 eV and 25%, with differences under 50% off and 85% right in sign). RPBE met it. Trends between faces are barely tested. No measured case had a halogen, a precursor or a large ligand, or was on Mo or a silicide.", "That check is of clean faces. Among spectators only two values were checked, water's binding among O on Ru and CO's barrier to burning among O on Rh (with 0.44 of a layer, against the measured 0.5), and the mean absolute error was 0.18 eV (20% of the mean size) in rev-vdW-DF2, 0.33 (37%) in r²SCAN+rVV10, 0.18 (21%) in optB88-vdW and 0.27 (30%) in RPBE. These are too few for a pass.", "A lower arrangement may exist. A fragment that is no step's reactant has seldom had such a start.", "Of 161 random states and tops on covered faces, a search twice as long from another seed found one lower by over 0.1 eV for 29 (18%), by 1.12 eV at most, and only a higher one for 25. It found one for 1 of the 2 that had none.", "In 14 random cases with no spin in the narrower cells, VASP's r²SCAN+rVV10 gave the saddles' heights over their two ends within 0.008 eV of this program's on average (1.0% of their mean size), and 0.04 eV at worst."], "outcome": "The top is a saddle that was converged on DFT's forces, with a negative curvature along its mode. DFT relaxations from its two sides gave the structures before and after it. Those could stop at 0.05 eV/Å, so either may be a shelf and no true minimum.", "top_above_the_reactants_eV": {"covered": {"r²SCAN+rVV10": 1.41, "optB88-vdW": 1.4, "RPBE": 1.37}, "clean": {"rev-vdW-DF2": 1.05, "r²SCAN+rVV10": 1.05, "optB88-vdW": 1.07, "RPBE": 1.12}}, "top_above_the_free_molecule_eV": {"covered": {"r²SCAN+rVV10": -0.35, "optB88-vdW": -0.08, "RPBE": 0.35, "signs": "differ, but only by RPBE's"}, "clean": {"rev-vdW-DF2": 0.16, "r²SCAN+rVV10": 0.07, "optB88-vdW": 0.2, "RPBE": 0.67}}, "top_above_the_products_eV": {"covered": {"r²SCAN+rVV10": 2.57, "optB88-vdW": 2.41, "RPBE": 2.19}, "clean": {"rev-vdW-DF2": 1.75, "r²SCAN+rVV10": 1.89, "optB88-vdW": 1.76, "RPBE": 1.62}}, "reaction_energy_eV": {"covered": {"rev-vdW-DF2": -1.02, "r²SCAN+rVV10": -1.16, "optB88-vdW": -1.01, "RPBE": -0.83, "range": "0.33 eV, 33% of their mean size (0.15 eV without RPBE)", "signs": "agree"}, "clean": {"rev-vdW-DF2": -0.7, "r²SCAN+rVV10": -0.84, "optB88-vdW": -0.69, "RPBE": -0.5}}, "rise_of_the_top_from_the_clean_face_eV": {"r²SCAN+rVV10": -0.43, "optB88-vdW": -0.27, "RPBE": -0.32, "signs": "agree"}, "rates": {"about": "By transition-state theory, at kT/h over the highest in free energy of the top and the two sides, with no tunnelling, diffusion or count of equivalent paths. Where two fragments meet, a constant is per site, and is to be multiplied by both coverages. The adsorbate's atoms vibrate harmonically on a rigid slab, with imaginary modes and those under 50 cm⁻¹ raised to that, which understates the entropy of what is loosely bound. They leave out the layer's own vibrations and the entropy of its arrangements.", "°C": [200, 300, 400], "forward": {"rev-vdW-DF2_zero_point_change_to_the_top_eV": -0.16, "rev-vdW-DF2_prefactor_over_the_top_at_300_°C_per_s": "6.6e+12", "log10_rate_constant_per_s": {"rev-vdW-DF2": [0.1, 2.4, 4.0], "r²SCAN+rVV10": [-0.6, 1.8, 3.5], "optB88-vdW": [-0.5, 1.9, 3.6], "RPBE": [-0.1, 2.2, 3.8], "range": [0.7, 0.6, 0.5], "range_without_RPBE": [0.7, 0.6, 0.5]}}, "backward": {"rev-vdW-DF2_zero_point_change_to_the_top_eV": -0.1, "rev-vdW-DF2_prefactor_over_the_top_at_300_°C_per_s": "1.6e+13", "log10_rate_constant_per_s": {"rev-vdW-DF2": [-11.0, -6.7, -3.7], "r²SCAN+rVV10": [-13.1, -8.5, -5.2], "optB88-vdW": [-11.5, -7.1, -4.0], "RPBE": [-9.2, -5.2, -2.4], "range": [3.9, 3.3, 2.8], "range_without_RPBE": [2.1, 1.8, 1.5]}}, "from_the_gas": {"about": "Of an ideal gas that is trapped at every collision, and then either leaves or takes this step, on 15 sites a nm². It assumes a free way to where the path begins, which may be a ready hole in the layer, so the real chance may be orders of magnitude lower.", "collisions_per_site_and_s_at_10_Pa": [20000.0, 18000.0, 16000.0], "log10_chance_per_collision_if_the_way_in_is_free": {"rev-vdW-DF2": [-1.2, -1.6, -1.8], "r²SCAN+rVV10": [-0.1, -0.3, -0.6], "optB88-vdW": [-2.2, -2.4, -2.5], "RPBE": [-6.7, -6.1, -5.7], "range": [6.6, 5.8, 5.1], "range_without_RPBE": [2.1, 2.1, 1.9]}}}, "in_rev-vdW-DF2": {"apart": {"NH3*": "N to 1 Si", "H*": "H to 1 Si", "NH2*": "N to 2 Si"}, "along_the_path": {"before": {"eV_against_the_top_on_the_structures_mesh": -0.39, "parting_N1–H4_Å": 1.03, "bonded": "N to 1 Si"}, "top": {"eV_against_the_top_on_the_structures_mesh": 0.0, "parting_N1–H4_Å": 1.4, "bonded": "N to 1 Si; H to 1 Si"}, "after": {"eV_against_the_top_on_the_structures_mesh": -0.86, "parting_N1–H4_Å": 2.78, "bonded": "N to 1 Si; H to 1 Si"}}, "at_the_top": {"bonds_to_the_slab_Å": {"N1–Si(s)": [1.81], "H4–Si(s)": [1.77]}, "own_bonds_Å": {"N1–H2": 1.03, "N1–H3": 1.02}, "bader_charge_e": -0.44, "bader_charges_e": {"N1": -1.36, "H2": 0.43, "H3": 0.39, "H4": 0.1}, "work_function_eV": {"the_layer_alone": 4.95, "with_it": 4.42}, "wavenumbers_cm-1": "1204i 174 337 432 545 808 865 1175 1276 1472 3268 3422", "to_the_nearest_spectators_Å": ["H2–N(l) 2.26", "H2–N(l) 2.57", "H4–N(l) 2.75"], "structure_Å": "N1 0.00 0.00 0.85; H2 -0.89 -0.53 0.85; H3 0.50 -0.12 1.73; H4 -0.45 1.33 0.88; Si(s) 0.99 -0.44 -0.61; Si(s) -0.72 2.93 0.18; N(l) -2.45 0.02 -0.68; N(l) -1.26 -2.45 -0.82; N(l) 0.75 3.32 -0.60"}}, "doubts": ["The barrier to getting through the layer from the gas has no estimate here, and may be what limits this step."], "notes_on_the_results": {"doubts": ["NH3*, with the layer, moves an atom of the slab by about 1.29 Å, so it doesn't simply lie on the face as that was cut.", "H*, with the layer, moves an atom of the slab by about 1.59 Å, so it doesn't simply lie on the face as that was cut.", "NH2*, with the layer, moves an atom of the slab by about 1.16 Å, so it doesn't simply lie on the face as that was cut.", "The top, with the layer, moves an atom of the slab by about 1.28 Å, so it doesn't simply lie on the face as that was cut."]}, "run_times": ["a search for a fragment's layers with the learned potential PET-MAD (117 atoms): 6,160 s on 16 vCPUs (AMD EPYC).", "anneals by molecular dynamics, and relaxations with a learned potential, and not DFT (99 atoms): 91 s on one shared H100.", "relaxations with a learned potential, and not DFT (99 atoms): 1 s on one shared H100.", "rev-vdW-DF2 relaxation of a slab in our DFT code, 5 runs (99 atoms): 143 to 360 s each on 16 vCPUs (AMD EPYC, Intel Xeon).", "rev-vdW-DF2 single point on a slab in our DFT code, with a search for lower electronic states, 3 runs (99 to 103 atoms): 27 to 480 s each on 16 vCPUs (AMD EPYC, Intel Xeon).", "a search for a fragment's poses with the learned potential PET-MAD (91 atoms): 126 s on 16 vCPUs (AMD EPYC).", "a search for a step's saddles with the learned potential PET-MAD, 2 runs (91 to 103 atoms): 748 to 1,452 s each on 16 vCPUs (AMD EPYC, Intel Xeon).", "a search for a fragment's poses among spectators with the learned potential PET-MAD (103 atoms): 868 s on 16 vCPUs (Intel Xeon).", "rev-vdW-DF2 search for a saddle and its ends in our DFT code, with the learned potential PET-MAD choosing the steps (103 atoms): 1,520 s on 16 vCPUs (Intel Xeon).", "r²SCAN+rVV10 single point on a slab in our DFT code, with a search for lower electronic states, 2 runs (99 to 103 atoms): 283 to 286 s each on 16 vCPUs (AMD EPYC, Intel Xeon).", "optB88-vdW single point on a slab in our DFT code, with a search for lower electronic states, 2 runs (99 to 103 atoms): 90 to 100 s each on 16 vCPUs (AMD EPYC, Intel Xeon).", "RPBE single point on a slab in our DFT code, with a search for lower electronic states, 2 runs (99 to 103 atoms): 68 to 83 s each on 16 vCPUs (AMD EPYC, Intel Xeon).", "rev-vdW-DF2 force constants of an adsorbate by finite differences in our DFT code (103 atoms): 1,030 s on 16 vCPUs (Intel Xeon)."]}